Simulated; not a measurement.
{"formula": "CoP2", "space_group": "P2_1/c", "property": "an insulator's optical gap, which is its quasiparticle gap less the exciton's binding", "method": {"name": "G₀W₀ with the Wannier–Mott model, starting from the crystal as relaxed in r²SCAN", "program": "dft", "as_run": ["Optical gap by G₀W₀, with the Wannier–Mott model in place of the Bethe–Salpeter equation, in the DFT code, from r²SCAN's states on its structure from r²SCAN. Spin–orbit coupling, phonons and the ions' screening are left out."], "by_quantity": ["optical gap: G₀W₀ and the Wannier–Mott model, for the lowest exciton, which may be dark or indirect; with the binding by the Wannier–Mott model"], "in_general": "The lowest singlet exciton's binding energy is taken off G₀W₀'s gap from r²SCAN. Spin–orbit coupling, phonons and the ions' screening are left out. The result missed 45 measured optical gaps above 3 eV by 0.4 eV on average, against HSE06's 0.8. It averaged 0.3 eV too low above 5 eV. Those tests extrapolated the basis, where this calculation takes the DFT code's correction for it, and their errors needn't hold where compact d or f levels form a band edge. The DFT code calculates the quasiparticle levels and solves the equation. Our own scripts extrapolate both in k-points, apply the DFT code's correction for the incomplete basis, subtract the binding from the gap, and use the Wannier–Mott formula for an exciton that is too wide.", "caveats": ["No parameter was fitted to measurement, but r²SCAN is G₀W₀'s usual start here because it came nearest to measured gaps in tests, which may have included this crystal."]}, "notes": ["Optical gap by G₀W₀, with the Wannier–Mott model in place of the Bethe–Salpeter equation, in the DFT code, from r²SCAN's states on its structure from r²SCAN. Spin–orbit coupling, phonons and the ions' screening are left out."], "caution": "Some of these results are doubtful; see the notes after them.", "values": {"optical_gap_by_G₀W₀_and_the_Wannier–Mott_model_in_eV": "0.79 (with the binding by the Wannier–Mott model)", "energy_of_the_lowest_direct_exciton_by_G₀W₀_and_the_Wannier–Mott_model_in_eV": 0.79, "excess_of_the_least_direct_gap_over_the_band_gap_by_G₀W₀_before_the_exciton_in_eV": 0, "binding_energy_of_the_exciton_that_the_optical_gap_counts_in_eV": "0.01 (by the Wannier–Mott model)", "band_gap_by_G₀W₀_before_the_exciton_in_eV": 0.8, "is_found_to_have_a_dark_or_weak_lowest_exciton_with_no_bright_line_within_0.4_eV_(counted_as_no_if_its_brightness_isn't_calculated)": false}, "structure": {"cell": {"a": 5.519, "b": 5.523, "c": 5.586, "beta": 114.34}, "sites": [["Co", "4e", 0.2279, 0.0019, 0.2123], ["P", "4e", 0.1607, 0.1279, 0.8187], ["P", "4e", 0.3424, 0.6262, 0.1327]], "relaxed_in": "r²SCAN", "starting_structure": "a measured one from the Crystallography Open Database"}, "notes_on_the_results": {"notes": ["Band gap by G₀W₀: 0.80 eV, direct, at the zone-boundary point k = (0.5, 0, 0). Other k-points, in another valley or along a flat band, lie so near an edge in energy that whether the gap is direct is too close to tell. Taken at face value, the conduction band is 0.02 eV higher at a point near k = (0.04, 0, 0.22) than at the zone-boundary point k = (0.5, 0, 0). In r²SCAN the conduction-band bottom is at a point near k = (0.04, 0, 0.22), where G₀W₀'s band is too near its own bottom to tell which is lower. Here k is in the reciprocal axes of the conventional cell.", "The bands' curvature at r²SCAN's least direct gap suggests an exciton with a radius of 31 Å, too wide for the equation's k-meshes, so the equation wasn't tried. The Wannier–Mott model stands in, with r²SCAN's masses and an electronic permittivity of 21.15 by perturbation theory. It gives a binding energy of 0.01 eV. The exciton's brightness isn't calculated.", "Optical gap: 0.79 eV, with a numerical error of about 0.27 eV. That error's share from the basis isn't measured for this crystal, but is taken as 40% of G₀W₀'s correction for it, and at least 0.25 eV.", "The compact d levels of Co converge very slowly with the basis in GW, so where they form a band edge, the gap rests on the DFT code's correction for that basis, and may be off by a few tenths of an eV. But its accuracy isn't established for Co, where the error may be larger. If the gap lies between d levels of Co, it is among the least sure in GW, and two starts can differ by over 0.5 eV."], "on_the_method": {"caveats": ["The bands' curvature at r²SCAN's least direct gap suggests an exciton with a radius of 31 Å, too wide for the equation's k-meshes, so the equation wasn't tried. The Wannier–Mott model stands in, with r²SCAN's masses and an electronic permittivity of 21.15 by perturbation theory. It gives a binding energy of 0.01 eV.", "The compact d levels of Co converge very slowly with the basis in GW, so where they form a band edge, the gap rests on the DFT code's correction for that basis, and may be off by a few tenths of an eV. But its accuracy isn't established for Co, where the error may be larger."], "uncertainty_of_the_calculation": {"optical gap": "0.27 eV"}}}, "run_times": {"this_calculation": ["G₀W₀@r²SCAN quasiparticle energies with their ground state, 2 runs (12 atoms, 406 bands, 100 eV screening cutoff): 20 s (48 k-points) and 40 s (90 k-points) on 16 vCPUs (Intel Xeon).", "G₀W₀@r²SCAN quasiparticle energies without the basis correction, with their ground state (12 atoms, 90 k-points, 406 bands, 100 eV screening cutoff): 1.9 min on 16 vCPUs (Intel Xeon).", "G₀W₀@r²SCAN quasiparticle energies with the basis correction, with their ground state (12 atoms, 90 k-points, 274 bands, 100 eV screening cutoff): 2.1 min on 16 vCPUs (Intel Xeon).", "r²SCAN single point with band energies, 2 runs (12 atoms): 9 s (252 k-points, bands at 1 k-point) and 10 s (150 k-points, bands at 42 k-points) on 4 vCPUs (AMD EPYC).", "r²SCAN single point with band energies (12 atoms, 252 k-points, bands at 53 k-points): 9 s on 16 vCPUs (AMD EPYC).", "r²SCAN DFPT permittivity and Born charges with their ground state (12 atoms, 490 k-points, 672-point k-mesh for the field's response in a reduced basis, 2,400-point k-mesh for the sum of the electric susceptibility): 9.8 min on 16 vCPUs (AMD EPYC).", "Together these used 4.0 vCPU-hours."]}}